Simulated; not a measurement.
{"formula": "Ca2MgAl2Si3O12", "space_group": "P1", "property": "band gap", "method": {"name": "HSE06, without phonons or spin–orbit coupling, but for the values that name the coupling", "program": "dft"}, "notes": ["HSE06's band edges were sought on its k-mesh, at points where the ground state's bands lie at or near their edges, and where its own levels pointed to a narrower gap. So a place that symmetry doesn't fix is usually taken from those bands, and is only rough.", "Coordinates of k are in the reciprocal axes of the conventional cell."], "structure": {"cell": {"a": 5.287, "b": 6.507, "c": 6.523, "alpha": 84.25, "beta": 78.28, "gamma": 77.63}, "sites": [["Ca", "1a", 0, 0, 0], ["Ca", "1a", 0.4962, 0.3882, 0.6091], ["Mg", "1a", 0.9878, 0.6062, 0.4006], ["Al", "1a", 0.4906, 0.7883, 0.2228], ["Al", "1a", 0.5245, 0.8859, 0.6958], ["Si", "1a", 0.0259, 0.0805, 0.5061], ["Si", "1a", 0.4719, 0.3141, 0.1176], ["Si", "1a", 0.966, 0.505, 0.9318], ["O", "1a", 0.0525, 0.5889, 0.6972], ["O", "1a", 0.1278, 0.8957, 0.338], ["O", "1a", 0.2364, 0.3334, 0.98], ["O", "1a", 0.2495, 0.0851, 0.6456], ["O", "1a", 0.3882, 0.4986, 0.2795], ["O", "1a", 0.4202, 0.8016, 0.954], ["O", "1a", 0.5587, 0.0734, 0.1989], ["O", "1a", 0.5956, 0.7224, 0.4879], ["O", "1a", 0.7389, 0.3598, 0.9456], ["O", "1a", 0.7718, 0.0322, 0.6831], ["O", "1a", 0.8635, 0.676, 0.1088], ["O", "1a", 0.9261, 0.3086, 0.4015]], "relaxed_in": "r²SCAN", "starting_structure": "a calculated one from the Alexandria database"}, "values": {"band_gap_eV": 6.9, "gap_type": "indirect, but nearly direct", "valence_top_at": "near k = (0.15, −0.21, 0.13)", "conduction_bottom_at": "Γ", "least_direct_gap_eV": 6.93, "least_direct_gap_at": "Γ", "band_gap_with_spin_orbit_eV": 6.9}, "ground_state": {"method": "r²SCAN", "program": "dft", "energy_above_hull_meV_per_atom": 15, "band_gap_eV": 5.86, "magnetic_order": "none"}, "notes_on_the_results": {"notes": ["Spin–orbit coupling doesn't change the gap in r²SCAN on this structure, and so is taken not to change HSE06's.", "The remaining notes are on the crystal's structure and ground state.", "Another structure of this formula, one from the Materials Project in space group P-1, lies 10 meV per atom below the crystal."], "on_the_method": {"known_error": "In our tests on 19 crystals other than halides to which it gave over 6 eV, HSE06 missed the measured gap, mostly an edge of absorption, by 0.65 eV on average, and was usually too narrow."}}, "run_times": {"this_property": ["HSE06 single point with band energies (20 atoms, 30 k-points, bands at 9 k-points): 27 s on 16 vCPUs (AMD EPYC).", "r²SCAN+SOC single point with band energies (20 atoms, 45 k-points, with a search for the band edges over many further k-points): 53 s on 16 vCPUs (AMD EPYC).", "Together these used 21 vCPU-minutes.", "Of these, the runs added for a study of the band edges with spin–orbit coupling (methods run: r²SCAN+SOC) used 14 vCPU-minutes.", "A calculation may also rest on runs that weren't added for it."]}}